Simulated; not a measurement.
{"formula": "InAlSeS2", "space_group": "Cmc2_1", "property": "band gap", "method": {"name": "HSE06, without phonons or spin–orbit coupling, but for the values that name the coupling", "program": "dft", "known_error": "In our tests on 150 semiconductors to which it gave 1 to 4 eV, HSE06 missed the measured gap by 0.3 eV on average, and was up to about 1 eV too narrow in ionic ones."}, "notes": ["HSE06's band edges were sought on its k-mesh, at points where the ground state's bands lie at or near their edges, and where its own levels pointed to a narrower gap. So a place that symmetry doesn't fix is usually taken from those bands, and is only rough.", "Coordinates of k are in the reciprocal axes of the conventional cell."], "structure": {"cell": {"a": 3.845, "b": 19.583, "c": 6.201}, "sites": [["In", "4a", 0, 0.1683, 0], ["Al", "4a", 0, 0.3818, 0.0573], ["Se", "4a", 0, 0.0615, 0.7065], ["S", "4a", 0, 0.2799, 0.2392], ["S", "4a", 0, 0.3895, 0.7003]], "relaxed_in": "r²SCAN+rVV10", "starting_structure": "a calculated one, made by putting other elements into a structure from the Materials Project or the Crystallography Open Database and relaxing it with the learned potential PET-OMat"}, "values": {"band_gap_eV": 2.54, "gap_type": "indirect", "valence_top_at": "near k = (0.31, 1, 0)", "conduction_bottom_at": "Γ", "least_direct_gap_eV": 2.68, "least_direct_gap_at": "Γ", "band_gap_with_spin_orbit_eV": 2.54}, "ground_state": {"method": "r²SCAN+rVV10", "program": "dft", "energy_above_hull_meV_per_atom": 29, "band_gap_eV": 2.09, "magnetic_order": "none"}, "notes_on_the_results": {"notes": ["Spin–orbit coupling doesn't change the gap in r²SCAN on this structure, and so is taken not to change HSE06's."]}, "run_times": {"this_property": ["HSE06 single point with band energies (10 atoms, 48 k-points, bands at 4 k-points): 30 s on 16 vCPUs (AMD EPYC).", "r²SCAN single point, 2 runs (10 atoms): 10 s (40 k-points) and 18 s (200 k-points) on 4 vCPUs (AMD EPYC).", "r²SCAN single point with band energies, 2 runs (10 atoms, 40 k-points): 12 s (bands at 10 k-points) and 26 s (bands at 63 k-points) on 4 vCPUs (AMD EPYC).", "r²SCAN+SOC single point with band energies (10 atoms, 40 k-points, with a search for the band edges over many further k-points): 28 s on 16 vCPUs (AMD EPYC).", "Together these used 20 vCPU-minutes.", "Of these, the runs added for a study of the band edges with spin–orbit coupling (methods run: r²SCAN, r²SCAN+SOC) used 12 vCPU-minutes.", "A calculation may also rest on runs that weren't added for it."]}}